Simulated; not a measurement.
{"formula": "SrPt2GaSi", "space_group": "P4/nmm", "property": "orbital make-up of the electronic states", "method": {"name": "r²SCAN, with Löwdin's projections of the states", "program": "our DFT code", "known_error": "In our tests on 61 crystals, our DFT code and VASP agreed within 0.05 eV on a centre and 1 point on a share nine times in ten, but another choice of orbitals often changes a share by 10 to 60% of itself, and typically moves a centre by 0.1 eV, or by 0.3 for an early metal's d and 0.7 for a metal's p."}, "notes": ["Our DFT code projects the states on free atoms' orbitals, made orthogonal by Löwdin's method, and our own script averages over energy, so counts and shares are approximate.", "A shell's centre is the mean energy of the middle 80% of its filled states, over all its element's atoms, and its marks are the means around their 10% and 90% points. Its count includes its share of the bonds, so a formally empty shell has one too.", "Energies are from the Fermi level, and states are counted down to −12 eV, or −17 for Ga 4s, Ga 4p and Si 3p. A shell may have gaps between its marks, so its centre is a mean and needn't be a level. Weight in a distant band can pull a mark far out, and the centre too.", "Densities of states are of both spins, and are converged to about 5%, except beside narrow peaks and in dips. Those at the Fermi level are averaged over about 0.1 eV, so beside a steep edge they take in its tail.", "The rest of the states lies in shells that aren't named, such as most elements' outer s, or in no orbital, as between the atoms. Most metals' empty p shells aren't projected on, so their neighbours' counts and shares take in part of that weight.", "The empty d shell of Sr is projected on for the shares, and not for the counts.", "The d shell of Sr is wide enough to take in part of the neighbours' states, so its weight at the Fermi level can be too high.", "These states are calculated without spin–orbit coupling, which would split Pt 5d."], "values": {"filled_shells": {"Pt 5d": {"electrons_per_atom": 9.0, "centre_eV": -3.89, "lower_mark_eV": -5.8, "upper_mark_eV": -2.2}, "Ga 4s": {"electrons_per_atom": 1.4, "centre_eV": -6.7, "lower_mark_eV": -8.7, "upper_mark_eV": -1.4}, "Ga 4p": {"electrons_per_atom": 2.3, "centre_eV": -3.27, "lower_mark_eV": -5.8, "upper_mark_eV": -0.5}, "Si 3p": {"electrons_per_atom": 2.9, "centre_eV": -3.83, "lower_mark_eV": -7.5, "upper_mark_eV": -0.5}}, "states_at_the_fermi_level_per_eV_per_atom": 0.54, "mean_states_per_eV_per_atom_in_ranges_from_the_fermi_level": {"−1.5 to 0 eV": 0.41, "−0.3 to 0 eV": 0.42, "0 to 0.3 eV": 0.49, "0 to 1.5 eV": 0.4}, "shares_at_the_fermi_level_percent": {"Pt 5d": 29, "Ga 4p": 20, "Sr 4d": 19, "Si 3p": 18, "Ga 4s": 3, "the rest": 11}, "states_at_the_fermi_level_per_eV_per_atom_of_its_element": {"Sr 4d": 0.53, "Pt 5d": 0.4, "Ga 4s": 0.074, "Ga 4p": 0.54, "Si 3p": 0.49}}, "structure": {"origin_choice": 2, "cell": {"a": 4.292, "c": 10.335}, "sites": [["Sr", "2c", 0.25, 0.25, 0.256], ["Pt", "2a", 0.75, 0.25, 0], ["Pt", "2c", 0.25, 0.25, 0.613], ["Ga", "2c", 0.25, 0.25, 0.8663], ["Si", "2b", 0.75, 0.25, 0.5]], "relaxed_in": "r²SCAN", "starting_structure": "a calculated one from the Open Quantum Materials Database"}, "ground_state": {"method": "r²SCAN", "program": "our DFT code", "energy_above_hull_meV_per_atom": 35, "magnetic_order": "none"}, "notes_on_the_results": {"notes": ["Within 1.5 eV of the Fermi level the density of states, per eV and atom and averaged over about 0.1 eV, is highest (0.54) at the Fermi level. Within 1.5 eV of the Fermi level it is lowest (0.31) at the upper end of that range.", "The remaining notes are on the crystal's structure and ground state.", "The crystal lies 35 meV per atom above another structure of this formula, one from OQMD in space group P4/nmm too but with its atoms arranged differently."]}, "run_times": {"this_property": ["Our DFT code, r²SCAN single point with density of states, 2 runs (10 atoms, 256 k-points, 1,575-point k-mesh for the density of states): 13 to 19 s each on 16 vCPUs (Intel Xeon).", "Of these, the runs added for the analysis of the shells (methods run: r²SCAN) used 3.5 vCPU-minutes.", "Of these, the runs added for the analysis of the Fermi level (methods run: r²SCAN) used 5.1 vCPU-minutes.", "A calculation may also rest on runs that weren't added for it."]}}